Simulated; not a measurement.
{"title": "Selective deposition: Ru(tmm)(CO)₃ [tricarbonyl(trimethylenemethane)ruthenium] on a layer of the inhibitor SiMe₃(NMe₂) [(dimethylamino)trimethylsilane] on β-Si₃N₄(0001) with 6.0 OH and 6.0 NH per nm²", "layer": {"each_molecule_binds_by": "SiMe₃(NMe₂) + H* → SiC₃H₉* + C₂H₇N", "molecules_in_the_full_cell": 3, "molecules_per_nm2": 2.0, "note": "The layer is taken as given here, whether or not it would form and last at a process's temperature."}, "notation": "A star marks what is bound to the surface, and an inhibitor's group is written as its formula in square brackets.", "series": [{"series": "Selective deposition: Ru(tmm)(CO)₃ [tricarbonyl(trimethylenemethane)ruthenium] on a layer of SiMe₃(NMe₂) [(dimethylamino)trimethylsilane] on each surface", "what_changes": "the surface"}, {"series": "Selective deposition: each precursor on a layer of SiMe₃(NMe₂) [(dimethylamino)trimethylsilane] on β-Si₃N₄(0001) with 6.0 OH and 6.0 NH per nm²", "what_changes": "the precursor"}, {"series": "Selective deposition: Ru(tmm)(CO)₃ [tricarbonyl(trimethylenemethane)ruthenium] on a layer of each inhibitor on β-Si₃N₄(0001) with 6.0 OH and 6.0 NH per nm²", "what_changes": "the inhibitor"}], "method": {"slab": "The slab was cut from the bulk crystal, with five atomic planes. Its lowest layers are held at the bulk's places, and their cut bonds are capped with H. Its top was annealed with the learned potential PET-MAD-S 1.6, and r²SCAN+rVV10 then chose among several forms. Learned potentials proposed the layer's packing. For this record DFT relaxed all but the 60 held atoms of the slab's 186 (Si₄₈C₉H₆₀N₆₀O₉), in a periodic cell of 13.16 by 13.16 Å at 120° (1.50 nm²) that is 32.5 Å high. Those atoms and that height are the full layer's.", "dft": "Plane-wave PAW DFT, with a cutoff of 540 eV (around which the plane waves fade out), the Γ point alone, Gaussian smearing of 0.01 eV and a dipole correction. Each gas is one molecule in a box, at the same cutoff. Structures were converged on r²SCAN+rVV10's own forces, to 0.05 eV/Å, or at worst 0.1, unless a doubt says otherwise, by our optimiser, in which a learned potential only chooses the next point. Each energy is then a single point with a search for lower electronic states, magnetic ones included. The values in HSE06-D3(BJ), optB88-vdW, rev-vdW-DF2 and ωB97M-V are such single points on r²SCAN+rVV10's structures, and not those methods' own minima or saddles.", "search": "The structures were proposed by the potential PET-MAD (PET-MAD-S 1.6, learned from r²SCAN without spin), with D3(BJ) added. For binding, the whole precursor was dropped on the layer from up to 28 starts, and the lowest were briefly annealed with the layer. A reaction's own start counts as bound too, unless the potential's way in to it has a hump that would hinder it. A lower start behind such a hump is noted, or listed as a reaction if it binds by over 1.8 eV. Each search's energies count from the lowest, in DFT, of a few forms of the layer alone, among them any lower one that it had itself made. These reactions were searched, unless a note says otherwise: the sort that is fastest on the clean face and up to two others, at the roomiest places that the layer leaves, and the likeliest of a few sorts of attack on the inhibitor. For each, the precursor was lowered into the layer from up to 28 starts, held with its bonds half made, and annealed. The lowest structures were climbed to saddles, or scanned along those bonds. Where the top was low, the precursor was also drawn back out by stages, to look for a higher point on its way in. DFT then converged the best path's top and its products, but didn't follow the path between them. A saddle has a negative curvature in DFT along the reacting bonds, and may have soft unstable motions besides. Where none was reached, the top is a structure that springs held, without the springs' energy, which can lie above or below the true saddle. Where the way in has a top too, the values are for the one whose free energy at 500 K is estimated to be higher, and each rate takes whichever is higher by its own method and temperature. A second learned potential also annealed some of the best structures, and its structure is used where DFT found that clearly lower. A lower pose or path, or another reaction altogether, may exist.", "states": "All of these are r²SCAN+rVV10's, unless a key names another method. An atom's number is its place in the cell, and a bonded neighbour is any atom within about 1.3 times the sum of the covalent radii, which at a saddle can be a mere contact. Energies count from the surface before the step, with any arriving gas far away. A slab's gap and edges are those of the whole thin slab at its k-points, surface states and underside included, so they aren't the material's own. The dipole is the whole cell's, and is positive where its positive end is on top. The room above a site is the mean distance to the inhibitors' nearest heavy atom from points 1.5, 3 and 4.5 Å above it, each counted up to 6 Å. Positions are those of the precursor and the atoms that hold it, with the vacuum along +z.", "rates": "Rates are by transition-state theory, from each named method's energies on r²SCAN+rVV10's structures, with a value for each temperature. The spread is the range of the methods' logarithms. rev-vdW-DF2 and optB88-vdW are close kin, so their agreement shows little. Gases are ideal, with their translation, rigid rotation, symmetry number and spin. Calculated vibrations are r²SCAN+rVV10's harmonic ones, of the whole molecule and of the surface's light atoms that it engages. A small imaginary one counts as real, and any under 50 cm⁻¹ is raised to that. Estimated vibrations come from a rule of ours, which turns a gas's rigid motions into soft vibrations and is fitted to calculated ones, so their prefactors are only typical ones. On 919 calculated states, most of them outside that fit, it misses the free energy's thermal part by 12% on average (about 13-fold in a rate at 280 °C), and by far more with bulky ligands, so it's shifted to match a like calculated state where there is one. For a bulky precursor that is bonded or reacting on an insulator's layer, that shift instead comes from fits of ours to how tightly its structure is held, made on about 4,000 calculated states. With each face left out in turn, they miss those states' thermal part by 5% on average (about threefold in a rate at 250 °C). They're less sure in the most crowded states, and at a top that is no saddle. Every site is taken to cover 0.2 nm², to match the calculated one, to ignore its neighbours and to trap each molecule that strikes it while it's empty. Desorption follows from that by detailed balance. “At once” marks a constant over kT/h, about 10¹³ s⁻¹, where this theory fails and no spread is given. A reaction's rate is how fast an unreacted site is converted for good, if that were its only reaction. A product can fall back until its by-product leaves, or until a further step uses it up, which is assumed to take a second. Only the time that a site spends unreacted is counted, so a rate can exceed that step's. The rate includes the wait for a molecule, so it can't exceed the collisions, and methods that all reach that limit may still differ on the barrier. Tunnelling, other conformers and a weakly bound molecule's free gliding are left out, so the spread isn't the whole error. These are single steps on an ideal face, and not rates of growth."}, "known_errors": ["This method's transition states missed our check against measurements: r²SCAN+rVV10 put 18 of 19, mostly of small molecules on silicon and metals, lower against the gas than experiments do, and was off by 0.38 eV on average (76% of their mean size, or 3.7 decades in a rate at 250 °C), and rev-vdW-DF2 by 0.30 eV (59%). A second check judged r²SCAN+rVV10's mean errors by pass marks that we fixed beforehand. Its measurements are mostly of small molecules, and its desorptions mostly of weakly bound ones, near 200 K. The 55 free-energy barriers to desorption from metals were 22% off, mostly too high, which passes, but is no better than guessing one value for all (rev-vdW-DF2 was 30% off, mostly too low, and misses). Without Au and Ag r²SCAN+rVV10's error is 32%, which would miss. The 31 on bare oxides and graphite were 18% off, which passes (rev-vdW-DF2 was 29% off, and misses). The 20 prefactors of desorption were 1.5 decades off, mostly too high, which only just passes, but is no better than guessing one value for all. The 16 free-energy barriers to a first reaction on metals were 26% off, mostly too low, which misses (rev-vdW-DF2 was 26% off, mostly too low, and misses). The 14 free-energy barriers to a layer's decomposition on metals were 51% off, mostly too high, which misses, and is no better than guessing one value for all (rev-vdW-DF2 was 50% off, and misses). The worst was four times too high, in a perfect layer that left its fragments no free site, and 3 more layers gave no value. The 10 chances that a precursor reacts at a collision were 4.2 decades off, too high in 8, which misses, and is no better than guessing one value for all (rev-vdW-DF2 was 4.0 decades off, too high in 8, and misses). About half of those references are our estimates from the dose that saturates a face, whereas the calculation is for its best site. The 12 chances that H₂ or CH₄ reacts at a collision with a metal were 1.6 decades off, too high in 12, which passes (rev-vdW-DF2 was 1.0 decades off, too high in 10, and passes). The 43 full layers' densities were 27% off, which misses. On metals the outcome was right for 42 of 43 molecules that react on heating, and 18 of 27 that leave whole, which misses. Another 5 of its slowest cases hadn't ended. No rate was checked for a precursor of Mo, Ru or Hf, on a native oxide, or for any precursor on a layer.", "The layer is one packing in a small periodic cell, on an ideal slab, and a missing molecule repeats in every cell. A real layer has a range of gaps, and boundaries and dirt, and can spread aside to make room. A co-reactant can also change it, as by hydrolysing a silane's remaining ligands. So these numbers don't say whether a real film grows. No barrier in a layer has been checked against a measurement.", "Forty cases on layers were searched again, from another seed and with twice the effort. In r²SCAN+rVV10, 76 bound states moved by 0.06 eV on average (5% of the binding), and three were lower by 0.2 to 0.9 eV. 126 reactions' tops moved by 0.15 eV (13% of their mean distance from the gas's level): 12 were lower by 0.2 to 1.3 eV, and 14 higher by 0.2 to 1.0. So the fastest rate at 250 °C moved over a hundredfold on 17 of 75 faces. Both searches share their potentials and their rules for sites, and can miss the same path.", "Outside the rates, energies are electronic ones, extrapolated to no smearing, with no zero-point, thermal or entropy terms and no spin–orbit coupling. They hold for this slab and coverage, and the slab's size wasn't varied for this case.", "These are calculated steps on ideal slabs, and no forecast of whether or where a film grows, even where the methods agree. A rule that we built on such steps called 22 of 50 published cases of selective deposition rightly (44%), where always saying “no selectivity” gets 25.", "The hydroxylated Si₃N₄ slab isn't in its lowest form. The values here count from the slab as it was prepared, unless they say otherwise."], "on_the_full_layer": {"the_layer_alone": {"room_above_the_roomiest_site_Å": 3.5, "gap_eV": {"r²SCAN+rVV10": 4.68, "HSE06-D3(BJ)": 5.07}, "band_edges_from_the_vacuum_eV": {"r²SCAN+rVV10": {"highest_filled": -5.5, "lowest_empty": -0.82}, "HSE06-D3(BJ)": {"highest_filled": -6.12, "lowest_empty": -1.05}}, "dipole_e_Å": -0.29}, "binding": {"value": {"quantity": "adsorption energy of the whole precursor, which is negative where it binds", "eV": {"r²SCAN+rVV10": -0.45, "HSE06-D3(BJ)": -0.47, "optB88-vdW": -0.56, "rev-vdW-DF2": -0.36, "ωB97M-V": -0.48}, "agreement": "The slab's 5 methods with dispersion agree on the sign, and span 0.20 eV, or 44% of r²SCAN+rVV10's value."}, "held_by": "no bond or hydrogen bond, going by distances", "shortest_distances_Å": {"its C to an inhibitor's H": 2.78}, "height_of_its_Ru_above_the_undisturbed_layer's_highest_heavy_atom_Å": 3.4, "bader_charge_of_the_bound_molecule_e": 0.0}, "reactions": [{"sort": "addition of the face's O–H to its tmm ligand and its Ru", "equation": "O–H* + Ru(tmm)(CO)₃ → O–Ru(CO)₃(tmm·H)*"}, {"sort": "loss of its CO to the gas", "equation": "Ru(tmm)(CO)₃ → Ru(tmm)(CO)₂* + CO", "outcome": "DFT converged a saddle.", "doubts": ["Its way in between the inhibitors wasn't followed all the way from the gas, and may have a higher point.", "Its by-product was started where a simple model of dispersion holds it well, so it may bind more strongly elsewhere on the surface.", "Some of these results are doubtful; see the notes after them."], "values": [{"quantity": "energy of the saddle, from the layer and the gas apart", "eV": {"r²SCAN+rVV10": 2.49, "HSE06-D3(BJ)": 2.52, "optB88-vdW": 2.39, "rev-vdW-DF2": 2.81, "ωB97M-V": 2.11}, "agreement": "The slab's 5 methods with dispersion agree on the sign, and span 0.70 eV, or 28% of r²SCAN+rVV10's value."}, {"quantity": "barrier, from the bound precursor to the saddle", "eV": {"r²SCAN+rVV10": 2.93, "HSE06-D3(BJ)": 2.99, "optB88-vdW": 2.95, "rev-vdW-DF2": 3.17, "ωB97M-V": 2.59}, "agreement": "The slab's 5 methods with dispersion span 0.58 eV, or 20% of r²SCAN+rVV10's value."}, {"quantity": "that top less the same reaction's on the clean face, each from its own reactants apart, in its own cell and at its own best site, which needn't be the same one", "eV": {"r²SCAN+rVV10": 1.35, "HSE06-D3(BJ)": 1.38, "optB88-vdW": 1.45, "rev-vdW-DF2": 1.58, "ωB97M-V": 1.07}, "agreement": "The slab's 5 methods with dispersion agree on the sign, and span 0.51 eV, or 38% of r²SCAN+rVV10's value."}, {"quantity": "reaction energy with all the products on the surface, from the layer and the gas apart", "eV": {"r²SCAN+rVV10": 1.96, "HSE06-D3(BJ)": 1.94, "optB88-vdW": 1.85, "rev-vdW-DF2": 2.24, "ωB97M-V": 1.54}, "agreement": "The slab's 5 methods with dispersion agree on the sign, and span 0.70 eV, or 36% of r²SCAN+rVV10's value."}, {"quantity": "reaction energy with its last product in the gas, from the layer and the gas apart", "eV": {"r²SCAN+rVV10": 2.08, "HSE06-D3(BJ)": 2.07, "optB88-vdW": 2.01, "rev-vdW-DF2": 2.35, "ωB97M-V": 1.66}, "agreement": "The slab's 5 methods with dispersion agree on the sign, and span 0.69 eV, or 33% of r²SCAN+rVV10's value."}], "states": [{"state": "the reaction's top", "energy_eV": 2.49, "lengths_Å": {"Ru187–O135": 2.75, "Ru187–C200": 3.3}, "height_of_its_Ru_above_the_undisturbed_layer's_highest_heavy_atom_Å": 0.4, "bonded_neighbours_Å": {"O135": "H138 0.97, Si87 1.65", "Ru187": "C202 1.87, C198 1.89, C189 2.07, C190 2.13, C191 2.26, C188 2.27", "C200": "O201 1.13"}, "bader_charges_e": {"O135": -1.46, "Ru187": 0.86, "C200": 1.19}, "gap_eV": {"r²SCAN+rVV10": 3.06, "HSE06-D3(BJ)": 3.98}, "dipole_e_Å": -0.68}, {"state": "the products on the surface", "energy_eV": 1.96, "lengths_Å": {"Ru187–O135": 2.43, "Ru187–C200": 5.36}, "height_of_its_Ru_above_the_undisturbed_layer's_highest_heavy_atom_Å": 0.1, "bonded_neighbours_Å": {"O135": "H138 0.98, Si87 1.66", "Ru187": "C202 1.88, C198 1.89, C189 2.06, C190 2.14, C188 2.24, C191 2.25", "C200": "O201 1.13"}, "bader_charges_e": {"O135": -1.46, "Ru187": 0.88, "C200": 1.21}, "gap_eV": {"r²SCAN+rVV10": 3.5, "HSE06-D3(BJ)": 4.46}, "dipole_e_Å": -0.68}, {"state": "the surface without what leaves", "energy_eV": 2.08, "lengths_Å": {"Ru187–O135": 2.43}, "height_of_its_Ru_above_the_undisturbed_layer's_highest_heavy_atom_Å": 0.1, "bonded_neighbours_Å": {"O135": "H138 0.98, Si87 1.66", "Ru187": "C202 1.87, C198 1.89, C189 2.06, C190 2.14, C188 2.24, C191 2.24"}, "bader_charges_e": {"O135": -1.46, "Ru187": 0.88}, "gap_eV": {"r²SCAN+rVV10": 3.52, "HSE06-D3(BJ)": 4.47}, "dipole_e_Å": -0.65}], "positions_Å": {"the reaction's top": "Si87 8.10 6.03 13.02; O135 8.59 5.21 14.37; H138 8.43 4.25 14.26; Ru187 9.32 4.88 17.00; C188 10.88 3.76 15.80; C189 11.34 4.41 16.98; C190 10.76 3.86 18.19; C191 11.38 5.82 16.97; H192 11.12 4.21 14.84; H193 10.75 2.69 15.79; H194 10.98 4.35 19.13; H195 10.60 2.79 18.25; H196 11.65 6.35 17.88; H197 11.58 6.34 16.04; C198 7.88 3.67 17.14; O199 7.01 2.95 17.37; C200 7.70 7.70 16.48; O201 7.19 8.36 17.24; C202 8.66 5.86 18.45; O203 8.36 6.35 19.45"}, "notes_on_the_results": {"doubts": ["Its saddle wasn't followed down to the reactants and the products."]}}], "not_searched": ["No attack on the inhibitor was searched, since none of the usual sorts suits it and this precursor."], "rates": {"celsius": [150, 250, 350], "gas_pressure_Pa": 10, "log10_collisions_with_a_site_per_second": [4.2, 4.2, 4.1], "the_whole_molecule": {"vibrations": "estimated", "entropy_of_adsorption_J_per_mol_K_at_250_C_and_1_bar": -184, "desorption": {"log10_rate_constant_per_second": {"r²SCAN+rVV10": ["at once", "at once", "at once"], "rev-vdW-DF2": ["at once", "at once", "at once"], "optB88-vdW": [12.2, "at once", "at once"], "HSE06-D3(BJ)": ["at once", "at once", "at once"], "ωB97M-V": ["at once", "at once", "at once"]}}, "log10_share_of_sites_taken_if_it_did_not_react": {"r²SCAN+rVV10": [-9.4, -10.2, -10.7], "rev-vdW-DF2": [-10.4, -11.0, -11.4], "optB88-vdW": [-8.0, -9.1, -9.8], "HSE06-D3(BJ)": [-9.1, -10.0, -10.5], "ωB97M-V": [-8.9, -9.8, -10.4], "spread": [2.4, 1.9, 1.6]}}, "reactions": [{"equation": "O–H* + Ru(tmm)(CO)₃ → O–Ru(CO)₃(tmm·H)*"}, {"equation": "Ru(tmm)(CO)₃ → Ru(tmm)(CO)₂* + CO", "vibrations": "estimated", "over_its_transition_state_from_the_bound_molecule": {"log10_prefactor_per_second_at_250_C": 12.0, "arrhenius_activation_energy_eV_at_250_C": {"r²SCAN+rVV10": 2.91, "rev-vdW-DF2": 3.15, "optB88-vdW": 2.92, "HSE06-D3(BJ)": 2.96, "ωB97M-V": 2.57}, "log10_rate_constant_per_second": {"r²SCAN+rVV10": [-22.7, -16.0, -11.5], "rev-vdW-DF2": [-25.5, -18.3, -13.5], "optB88-vdW": [-22.8, -16.2, -11.7], "HSE06-D3(BJ)": [-23.3, -16.6, -12.0], "ωB97M-V": [-18.6, -12.8, -8.8], "spread": [6.9, 5.5, 4.7]}}, "log10_reverse_rate_constant_per_second": {"r²SCAN+rVV10": [4.6, 5.9, 6.7], "rev-vdW-DF2": [4.1, 5.5, 6.4], "optB88-vdW": [4.4, 5.7, 6.6], "HSE06-D3(BJ)": [3.9, 5.3, 6.3], "ωB97M-V": [4.0, 5.4, 6.3], "spread": [0.7, 0.6, 0.4]}, "desorption_of_its_by_product": {"log10_rate_constant_per_second": {"r²SCAN+rVV10": ["at once", "at once", "at once"], "rev-vdW-DF2": ["at once", "at once", "at once"], "optB88-vdW": [12.6, 12.9, 13.1], "HSE06-D3(BJ)": ["at once", "at once", "at once"], "ωB97M-V": ["at once", "at once", "at once"]}}, "log10_chance_that_a_colliding_molecule_reacts_before_it_leaves": {"r²SCAN+rVV10": [-36.2, -30.4, -26.4], "rev-vdW-DF2": [-40.1, -33.5, -29.0], "optB88-vdW": [-35.0, -29.4, -25.6], "HSE06-D3(BJ)": [-36.6, -30.7, -26.7], "ωB97M-V": [-31.8, -26.8, -23.4], "spread": [8.3, 6.7, 5.6]}, "log10_rate_per_site_per_second_if_it_were_the_only_reaction": {"r²SCAN+rVV10": [-32.0, -26.2, -22.3], "rev-vdW-DF2": [-35.8, -29.3, -24.9], "optB88-vdW": [-30.8, -25.3, -21.5], "HSE06-D3(BJ)": [-32.4, -26.6, -22.5], "ωB97M-V": [-27.6, -22.6, -19.2], "spread": [8.2, 6.7, 5.7]}}]}}, "on_the_layer_with_one_molecule_missing": {"the_layer_alone": {"room_above_the_roomiest_site_Å": 5.9, "gap_eV": {"r²SCAN+rVV10": 4.68, "HSE06-D3(BJ)": 5.07}, "band_edges_from_the_vacuum_eV": {"r²SCAN+rVV10": {"highest_filled": -5.59, "lowest_empty": -0.91}, "HSE06-D3(BJ)": {"highest_filled": -6.21, "lowest_empty": -1.14}}, "dipole_e_Å": -0.36}, "binding": {"value": {"quantity": "adsorption energy of the whole precursor, which is negative where it binds", "eV": {"r²SCAN+rVV10": -0.7, "HSE06-D3(BJ)": -0.73, "optB88-vdW": -0.85, "rev-vdW-DF2": -0.57, "ωB97M-V": -0.77}, "agreement": "The slab's 5 methods with dispersion agree on the sign, and span 0.28 eV, or 40% of r²SCAN+rVV10's value."}, "held_by": "no bond or hydrogen bond, going by distances", "shortest_distances_Å": {"its C to the face's H": 2.35}, "height_of_its_Ru_above_the_undisturbed_layer's_highest_heavy_atom_Å": 1.2, "bader_charge_of_the_bound_molecule_e": 0.01}, "reactions": [{"sort": "addition of the face's O–H to its tmm ligand and its Ru", "equation": "O–H* + Ru(tmm)(CO)₃ → O–Ru(CO)₃(tmm·H)*"}, {"sort": "loss of its CO to the gas", "equation": "Ru(tmm)(CO)₃ → Ru(tmm)(CO)₂* + CO", "outcome": "DFT converged a saddle. On the way in between the inhibitors, the potential found no hump that lay above both its own top of the reaction and a level 1.1 eV under the gas.", "doubts": ["Some of these results are doubtful; see the notes after them."], "values": [{"quantity": "energy of the saddle, from the layer and the gas apart", "eV": {"r²SCAN+rVV10": 1.01, "HSE06-D3(BJ)": 0.98, "optB88-vdW": 0.71, "rev-vdW-DF2": 1.08, "ωB97M-V": 0.86}, "agreement": "The slab's 5 methods with dispersion agree on the sign, and span 0.37 eV, or 37% of r²SCAN+rVV10's value."}, {"quantity": "barrier, from the bound precursor to the saddle", "eV": {"r²SCAN+rVV10": 1.71, "HSE06-D3(BJ)": 1.71, "optB88-vdW": 1.55, "rev-vdW-DF2": 1.65, "ωB97M-V": 1.62}, "agreement": "The slab's 5 methods with dispersion span 0.16 eV, or 9% of r²SCAN+rVV10's value."}, {"quantity": "that top less the same reaction's on the clean face, each from its own reactants apart, in its own cell and at its own best site, which needn't be the same one", "eV": {"r²SCAN+rVV10": -0.13, "HSE06-D3(BJ)": -0.16, "optB88-vdW": -0.23, "rev-vdW-DF2": -0.15, "ωB97M-V": -0.18}, "agreement": "The slab's 5 methods with dispersion agree on the sign, and span 0.10 eV, or 77% of r²SCAN+rVV10's value."}, {"quantity": "reaction energy with all the products on the surface, from the layer and the gas apart", "eV": {"r²SCAN+rVV10": 0.6, "HSE06-D3(BJ)": 0.53, "optB88-vdW": 0.33, "rev-vdW-DF2": 0.74, "ωB97M-V": 0.27}, "agreement": "The slab's 5 methods with dispersion agree on the sign, and span 0.47 eV, or 78% of r²SCAN+rVV10's value."}, {"quantity": "reaction energy with its last product in the gas, from the layer and the gas apart", "eV": {"r²SCAN+rVV10": 0.77, "HSE06-D3(BJ)": 0.69, "optB88-vdW": 0.54, "rev-vdW-DF2": 0.86, "ωB97M-V": 0.46}, "agreement": "The slab's 5 methods with dispersion agree on the sign, and span 0.40 eV, or 52% of r²SCAN+rVV10's value."}], "states": [{"state": "the reaction's top", "energy_eV": 1.01, "lengths_Å": {"Ru175–O139": 2.68, "Ru175–C188": 2.64}, "height_of_its_Ru_above_the_undisturbed_layer's_highest_heavy_atom_Å": 0.4, "bonded_neighbours_Å": {"O139": "H142 0.98, Si88 1.64", "Ru175": "C186 1.88, C190 1.89, C177 2.07, C178 2.13, C176 2.27, C179 2.29", "C188": "O189 1.14"}, "bader_charges_e": {"O139": -1.47, "Ru175": 0.88, "C188": 1.09}, "gap_eV": {"r²SCAN+rVV10": 2.9, "HSE06-D3(BJ)": 3.76}, "dipole_e_Å": -0.65}, {"state": "the products on the surface", "energy_eV": 0.6, "lengths_Å": {"Ru175–O139": 2.31, "Ru175–C188": 3.62}, "height_of_its_Ru_above_the_undisturbed_layer's_highest_heavy_atom_Å": 0.0, "bonded_neighbours_Å": {"O139": "H142 0.98, Si88 1.65, Ru175 2.31", "Ru175": "C186 1.87, C190 1.89, C177 2.07, C178 2.15, C176 2.26, C179 2.27, O139 2.31", "C188": "O189 1.13"}, "bader_charges_e": {"O139": -1.46, "Ru175": 0.89, "C188": 1.18}, "gap_eV": {"r²SCAN+rVV10": 3.54, "HSE06-D3(BJ)": 4.48}, "dipole_e_Å": -0.81}, {"state": "the surface without what leaves", "energy_eV": 0.77, "lengths_Å": {"Ru175–O139": 2.25}, "height_of_its_Ru_above_the_undisturbed_layer's_highest_heavy_atom_Å": -0.2, "bonded_neighbours_Å": {"O139": "H142 1.00, Si88 1.66, Ru175 2.25", "Ru175": "C186 1.88, C190 1.88, C177 2.07, C178 2.15, C179 2.26, C176 2.26, O139 2.25"}, "bader_charges_e": {"O139": -1.47, "Ru175": 0.9}, "gap_eV": {"r²SCAN+rVV10": 3.93, "HSE06-D3(BJ)": 4.63}, "dipole_e_Å": -0.75}], "notes_on_the_results": {"doubts": ["Its saddle wasn't followed down to the reactants and the products."]}}], "not_searched": ["No attack on the inhibitor was searched, since none of the usual sorts suits it and this precursor."], "rates": {"celsius": [150, 250, 350], "gas_pressure_Pa": 10, "log10_collisions_with_a_site_per_second": [4.2, 4.2, 4.1], "the_whole_molecule": {"vibrations": "estimated", "entropy_of_adsorption_J_per_mol_K_at_250_C_and_1_bar": -184, "desorption": {"log10_prefactor_per_second_at_250_C": 17.6, "arrhenius_activation_energy_eV_at_250_C": {"r²SCAN+rVV10": 0.59, "optB88-vdW": 0.73, "HSE06-D3(BJ)": 0.62, "ωB97M-V": 0.65}, "log10_rate_constant_per_second": {"r²SCAN+rVV10": [10.5, 11.9, 12.8], "rev-vdW-DF2": [12.1, "at once", "at once"], "optB88-vdW": [8.8, 10.5, 11.6], "HSE06-D3(BJ)": [10.2, 11.6, 12.5], "ωB97M-V": [9.7, 11.3, 12.2], "spread": [3.3, null, null]}}, "log10_share_of_sites_taken_if_it_did_not_react": {"r²SCAN+rVV10": [-6.3, -7.7, -8.6], "rev-vdW-DF2": [-7.8, -9.0, -9.7], "optB88-vdW": [-4.6, -6.3, -7.5], "HSE06-D3(BJ)": [-5.9, -7.4, -8.4], "ωB97M-V": [-5.5, -7.1, -8.1], "spread": [3.2, 2.7, 2.2]}}, "reactions": [{"equation": "O–H* + Ru(tmm)(CO)₃ → O–Ru(CO)₃(tmm·H)*"}, {"equation": "Ru(tmm)(CO)₃ → Ru(tmm)(CO)₂* + CO", "vibrations": "estimated", "over_its_transition_state_from_the_bound_molecule": {"log10_prefactor_per_second_at_250_C": 13.2, "arrhenius_activation_energy_eV_at_250_C": {"r²SCAN+rVV10": 1.68, "rev-vdW-DF2": 1.63, "optB88-vdW": 1.53, "HSE06-D3(BJ)": 1.69, "ωB97M-V": 1.6}, "log10_rate_constant_per_second": {"r²SCAN+rVV10": [-6.9, -3.0, -0.4], "rev-vdW-DF2": [-6.2, -2.5, 0.0], "optB88-vdW": [-5.0, -1.5, 0.9], "HSE06-D3(BJ)": [-6.9, -3.0, -0.4], "ωB97M-V": [-5.8, -2.2, 0.3], "spread": [1.9, 1.5, 1.3]}}, "log10_reverse_rate_constant_per_second": {"r²SCAN+rVV10": [8.0, 8.8, 9.5], "rev-vdW-DF2": [8.7, 9.4, 9.9], "optB88-vdW": [8.3, 9.1, 9.7], "HSE06-D3(BJ)": [7.4, 8.4, 9.1], "ωB97M-V": [5.7, 7.0, 7.9], "spread": [3.0, 2.4, 2.0]}, "desorption_of_its_by_product": "at once", "log10_chance_that_a_colliding_molecule_reacts_before_it_leaves": {"r²SCAN+rVV10": [-17.3, -14.9, -13.2], "rev-vdW-DF2": [-18.2, -15.6, -13.8], "optB88-vdW": [-13.8, -12.0, -10.7], "HSE06-D3(BJ)": [-17.0, -14.6, -13.0], "ωB97M-V": [-15.6, -13.4, -12.0], "spread": [4.4, 3.6, 3.1]}, "log10_rate_per_site_per_second_if_it_were_the_only_reaction": {"r²SCAN+rVV10": [-13.1, -10.7, -9.0], "rev-vdW-DF2": [-14.0, -11.4, -9.6], "optB88-vdW": [-9.5, -7.8, -6.6], "HSE06-D3(BJ)": [-12.8, -10.5, -8.8], "ωB97M-V": [-11.3, -9.3, -7.8], "spread": [4.5, 3.6, 3.0]}}]}}, "notes_on_the_results": {"doubts": ["The crystal's own narrow channels run straight through the slab, to its held back. Its lowest empty level lies at its back."]}, "run_times": ["annealing of the layer with the learned potential PET-MAD and D3(BJ), 2 runs (174 to 186 atoms): 568 to 1,217 s each on 16 vCPUs (AMD EPYC).", "search for the precursor's poses on the layer with the learned potential PET-MAD and D3(BJ), 2 runs (191 to 203 atoms): 768 to 883 s each on 16 vCPUs (AMD EPYC, Intel Xeon).", "search for the precursor's reaction in the layer with the learned potential PET-MAD and D3(BJ), 4 runs (191 to 203 atoms): 2,343 to 3,610 s each on 16 vCPUs (AMD EPYC, Intel Xeon).", "r²SCAN+rVV10 relaxation of a molecule in the DFT code, with the learned potential PET-MAD choosing the steps, 2 runs (2 to 17 atoms): 14 to 42 s each on 8 vCPUs (AMD EPYC).", "r²SCAN+rVV10 single point of a molecule in the DFT code, with a search for lower electronic states, 2 runs (2 to 17 atoms): 18 to 45 s each on 8 vCPUs (AMD EPYC).", "r²SCAN+rVV10 relaxation, with the learned potential PET-MAD choosing the steps, 21 runs (174 to 203 atoms): 28 to 263 s each on 16 vCPUs (AMD EPYC, Intel Xeon).", "anneals by molecular dynamics, and relaxations with a learned potential, and not DFT, 8 runs (191 to 203 atoms): 137 to 215 s each on one shared H100.", "r²SCAN+rVV10 single point, with a search for lower electronic states, 16 runs (174 to 203 atoms): 57 to 270 s each on 16 vCPUs (AMD EPYC, Intel Xeon).", "r²SCAN+rVV10 search for a saddle in the DFT code, with the learned potential PET-MAD choosing the steps, 7 runs (191 to 203 atoms): 155 to 831 s each on 16 vCPUs (AMD EPYC, Intel Xeon).", "rev-vdW-DF2 single point, with a search for lower electronic states, 4 runs (174 to 203 atoms): 58 to 97 s each on 16 vCPUs (AMD EPYC, Intel Xeon).", "optB88-vdW single point, with a search for lower electronic states, 4 runs (174 to 203 atoms): 66 to 139 s each on 16 vCPUs (AMD EPYC, Intel Xeon).", "HSE06-D3(BJ) single point, with a search for lower electronic states, 2 runs (174 to 186 atoms): 20 to 27 s each on one H100.", "ωB97M-V single point, with a search for lower electronic states, 2 runs (174 to 186 atoms): 38 to 41 s each on one H100.", "rev-vdW-DF2 single point of a molecule in the DFT code, with a search for lower electronic states, 2 runs (2 to 17 atoms): 12 to 36 s each on 8 vCPUs (AMD EPYC).", "optB88-vdW single point of a molecule in the DFT code, with a search for lower electronic states, 2 runs (2 to 17 atoms): 10 to 38 s each on 8 vCPUs (AMD EPYC).", "HSE06-D3(BJ) single point of a molecule in the DFT code, with a search for lower electronic states (17 atoms): 16 s on one H200.", "ωB97M-V single point of a molecule in the DFT code, with a search for lower electronic states (17 atoms): 24 s on one H200.", "HSE06-D3(BJ) single point of a molecule in the DFT code, with a search for lower electronic states (2 atoms): 11 s on 8 vCPUs (AMD EPYC).", "ωB97M-V single point of a molecule in the DFT code, with a search for lower electronic states (2 atoms): 28 s on 8 vCPUs (AMD EPYC).", "rev-vdW-DF2 single points on 6 structures in the DFT code, with a search for lower electronic states, 2 runs (191 to 203 atoms): 327 to 436 s each on 16 vCPUs (AMD EPYC).", "optB88-vdW single points on 6 structures in the DFT code, with a search for lower electronic states, 2 runs (191 to 203 atoms): 322 to 326 s each on 16 vCPUs (AMD EPYC).", "HSE06-D3(BJ) single points on 6 structures in the DFT code, with a search for lower electronic states, 2 runs (191 to 203 atoms): 104 to 113 s each on one H100.", "ωB97M-V single points on 6 structures in the DFT code, with a search for lower electronic states, 2 runs (191 to 203 atoms): 244 to 309 s each on one H100.", "HSE06-D3(BJ) single point, with a search for lower electronic states (174 atoms): 19 s on one H200.", "ωB97M-V single point, with a search for lower electronic states (174 atoms): 34 s on one H200.", "r²SCAN+rVV10 force constants by finite differences in the DFT code, 3 runs (174 to 191 atoms): 160 to 1,359 s each on 16 vCPUs (AMD EPYC, Intel Xeon).", "r²SCAN+rVV10 force constants by finite differences in the DFT code (17 atoms): 810 s on 8 vCPUs (AMD EPYC).", "HSE06-D3(BJ) single point, with a search for lower electronic states (203 atoms): 235 s on 16 vCPUs (AMD EPYC).", "ωB97M-V single point, with a search for lower electronic states (203 atoms): 855 s on 16 vCPUs (AMD EPYC)."]}